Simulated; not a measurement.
{"step": "C2H5* + O* → CH3CH* + OH*", "face": "Pt(111)", "about": "Part of a network of reactions for the thermal atomic layer deposition of Pt on itself. The slab was cut from the crystal at rev-vdW-DF2's lattice (a = 3.954 Å), and is 6.8 Å thick, with its lowest 50% of atoms held. In rev-vdW-DF2's tests of this slab with Cl, CO and an adatom, a finer k-mesh than the energies' moved an energy of adsorption by up to 0.02 eV (1.5%), a wider cell (where the site was the same) by 0.03 eV (1.7%), and more held layers by 0.04 eV (2.7%), where the percentages are of those energies' mean size.", "method": "Plane-wave PAW DFT in our DFT code. rev-vdW-DF2 made the structures and vibrations, from starts that learned potentials proposed, and r²SCAN+rVV10, optB88-vdW and RPBE are single points on those structures. optB88-vdW is close kin to rev-vdW-DF2, so their agreement shows little, and RPBE has no dispersion, so it binds large fragments too weakly. A star marks what is adsorbed. Each fragment is alone in its cell on a clean face, where a film that grows is crowded and rough. Energies are electronic, with no zero-point energy unless they say so. The slab is Pt76, with its lowest 38 atoms held, in a cell of 1.29 nm² by 25 Å, with a dipole correction. Its k-mesh is 2×2 shifted for structures and 3×3 shifted for energies, which are extrapolated from a Gaussian smearing of 0.2 eV. Each energy had a search for lower electronic states. rev-vdW-DF2's also tested for a magnet, and the other methods have spin only where it found one. Wavenumbers are with the slab held still, so by the reduced mass the stretch of a bond to one of its atoms is too low, by up to about half where that atom is much the lighter. Reactants and products are each at their lowest found, and apart, from runs that aren't among those timed here. Atoms count as bonded within 1.22 times the sum of their covalent radii plus 0.1 Å, and hollows of different stacking aren't told apart.", "search": "The learned potential PET-MAD began 18 scans and 40 guesses with the bonds half made, and refined the lowest, which it also tried at 24 other places. Another learned potential climbed from 32 copies of the lowest tops. DFT tried 2 of the lowest paths, and a lower one may exist. Moves between sites and conformers are taken to be faster than the step. One calculator jumped between all these structures, which is the likely cause of any warning on its trajectory's energy.", "known_errors": ["Against 15 barriers of small molecules on Ru, Rh, Ir and NiAl, derived from measurements (three are those of functionals that match molecular beams, one of them RPBE), the mean absolute error was 0.41 eV (46% of the mean size) in rev-vdW-DF2, 0.50 (55%) in r²SCAN+rVV10, 0.35 (39%) in optB88-vdW and 0.16 (18%) in RPBE. On average rev-vdW-DF2 put the 7 from the gas 0.56 eV (77%) too low, the 5 splittings on the surface 0.29 eV (31%) too low and the 3 recombinations 0.28 eV (22%) too high. In rev-vdW-DF2, 29 differences between them of over 0.2 eV (0.87 on average) were 58% off, and 86% had the right sign. So rev-vdW-DF2 missed our pass mark (0.2 eV and 25%, with differences under 50% off and 85% right in sign). RPBE met it. Trends between faces are barely tested. No measured case had a halogen, a precursor or a large ligand, or was on Mo or a silicide.", "A random 162 steps were searched again on PET-MAD alone, about three times as hard and from another seed. In rev-vdW-DF2 its top was over 0.1 eV lower (about 14% of a typical barrier) in 24, and that much higher in 11. Only 10 of the lower ones were converged saddles that lead to the products, and those were at most 0.5 eV lower.", "As a test of the program alone, VASP made r²SCAN+rVV10 single points on the same structures for 1099 steps of smaller fragments without spin. Its barriers differed from our DFT code's by a mean 0.004 eV (0.6% of their mean size), and by at most 0.03."], "outcome": "The top is a saddle that was converged on DFT's forces, with a negative curvature along its mode. DFT relaxations from its two sides gave the structures before and after it. Those could stop at 0.05 eV/Å, so either may be a shelf and no true minimum.", "top_above_the_reactants_eV": {"rev-vdW-DF2": 1.29, "r²SCAN+rVV10": 1.43, "optB88-vdW": 1.37, "RPBE": 1.37, "range": "0.14 eV, 10% of their mean size (0.14 eV without RPBE)"}, "reaction_energy_eV": {"rev-vdW-DF2": 0.02, "r²SCAN+rVV10": 0.02, "optB88-vdW": 0.09, "RPBE": 0.08, "range": "0.07 eV, of values near zero (0.07 eV without RPBE)", "signs": "too near zero to tell"}, "rates": {"about": "By transition-state theory, at kT/h over the highest in free energy of the top and the two sides, with no tunnelling, diffusion or count of equivalent paths. Where two fragments meet, a constant is per site, and is to be multiplied by both coverages. The adsorbate's atoms vibrate harmonically on a rigid slab, with imaginary modes and those under 50 cm⁻¹ raised to that, which understates the entropy of what is loosely bound.", "°C": [200, 300, 400], "forward": {"rev-vdW-DF2_zero_point_change_to_the_top_eV": -0.17, "rev-vdW-DF2_prefactor_over_the_top_at_300_°C_per_s": "2.8e+12", "log10_rate_constant_per_s": {"rev-vdW-DF2": [0.5, 2.6, 4.1], "r²SCAN+rVV10": [-1.0, 1.4, 3.1], "optB88-vdW": [-0.4, 1.9, 3.5], "RPBE": [-0.3, 1.9, 3.5], "range": [1.5, 1.2, 1.0], "range_without_RPBE": [1.5, 1.2, 1.0]}}, "backward": {"rev-vdW-DF2_zero_point_change_to_the_top_eV": -0.14, "rev-vdW-DF2_prefactor_over_the_top_at_300_°C_per_s": "7.8e+12", "log10_rate_constant_per_s": {"rev-vdW-DF2": [0.9, 3.0, 4.5], "r²SCAN+rVV10": [-0.6, 1.8, 3.5], "optB88-vdW": [0.7, 2.9, 4.4], "RPBE": [0.7, 2.8, 4.3], "range": [1.5, 1.2, 1.0], "range_without_RPBE": [1.5, 1.2, 1.0]}}}, "in_rev-vdW-DF2": {"apart": {"C2H5*": "C to 1 Pt", "O*": "O to 3 Pt", "CH3CH*": "C to 2 Pt", "OH*": "O to 2 Pt"}, "along_the_path": {"before": {"eV_against_the_top_on_the_structures_mesh": -0.85, "parting_C1–H3_Å": 1.1, "forming_H3–O8_Å": 2.58, "bonded": "C to 1 Pt; O to 3 Pt"}, "top": {"eV_against_the_top_on_the_structures_mesh": 0.0, "parting_C1–H3_Å": 1.33, "forming_H3–O8_Å": 1.25, "bonded": "C to 1 Pt; O to 2 Pt"}, "after": {"eV_against_the_top_on_the_structures_mesh": -1.13, "parting_C1–H3_Å": 2.87, "forming_H3–O8_Å": 0.98, "bonded": "C to 2 Pt; O to 2 Pt"}}, "at_the_top": {"bonds_to_the_slab_Å": {"C1–Pt(s)": [2.0], "O8–Pt(s)": [2.05, 2.05]}, "own_bonds_Å": {"C1–H2": 1.1, "C1–H3": 1.33, "C1–C4": 1.49, "C4–H5": 1.11, "C4–H6": 1.1, "C4–H7": 1.1, "H3–O8": 1.25}, "bader_charge_e": -0.44, "bader_charges_e": {"C1": -0.2, "H2": 0.04, "H3": 0.35, "C4": 0.02, "H5": 0.04, "H6": 0.02, "H7": 0.03, "O8": -0.74}, "work_function_eV": {"clean": 5.95, "with_it": 5.5}, "d_band_centre_of_the_bonded_atoms_when_clean_eV": -2.18, "largest_move_of_a_slab_atom_Å": 0.23, "wavenumbers_cm-1": "1320i 72 121 195 222 270 319 431 511 588 750 921 932 1044 1113 1179 1251 1322 1381 1397 2871 2926 2950 2968", "structure_Å": "C1 0.00 0.00 2.09; H2 0.67 0.76 2.52; H3 0.76 -1.07 1.91; C4 -1.18 -0.31 2.96; H5 -1.88 0.54 2.97; H6 -1.74 -1.20 2.61; H7 -0.85 -0.48 4.00; O8 1.47 -2.03 1.52; Pt(s) -0.15 0.13 0.10; Pt(s) 0.34 -2.93 0.06; Pt(s) 2.65 -1.21 0.05"}}, "run_times": ["a search for a fragment's poses with the learned potential PET-MAD (83 atoms): 139 s on 16 vCPUs (AMD EPYC).", "a search for a step's saddles with the learned potential PET-MAD (84 atoms): 2,821 s on 16 vCPUs (Intel Xeon).", "rev-vdW-DF2 search for a saddle and its ends in our DFT code, with the learned potential PET-MAD choosing the steps (84 atoms): 2,120 s on 16 vCPUs (AMD EPYC).", "rev-vdW-DF2 relaxation of a slab in our DFT code (76 atoms): 85 s on 16 vCPUs (Intel Xeon).", "rev-vdW-DF2 single point on a slab in our DFT code, with a search for lower electronic states, 3 runs (76 to 84 atoms): 26 to 705 s each on 16 vCPUs (AMD EPYC).", "r²SCAN+rVV10 single point on a slab in our DFT code, with a search for lower electronic states, 2 runs (76 to 84 atoms): 201 to 325 s each on 16 vCPUs (AMD EPYC, Intel Xeon).", "optB88-vdW single point on a slab in our DFT code, with a search for lower electronic states, 2 runs (76 to 84 atoms): 106 to 154 s each on 16 vCPUs (AMD EPYC, Intel Xeon).", "RPBE single point on a slab in our DFT code, with a search for lower electronic states, 2 runs (76 to 84 atoms): 85 to 88 s each on 16 vCPUs (AMD EPYC, Intel Xeon).", "searches for saddles and their ends with a learned potential, and not DFT (84 atoms): 8 s on one shared H100.", "rev-vdW-DF2 force constants of an adsorbate by finite differences in our DFT code, 2 runs (84 atoms): 1,086 to 1,381 s each on 16 vCPUs (AMD EPYC, Intel Xeon)."]}